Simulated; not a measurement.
{"what": "the Si 2p and N 1s XPS lines at a defect", "defect": "a vacancy of N", "place": "1.6 Å into the amorphous Si₃N₄ from interface 2, Si(001) under Si₃N₄", "stack": "Si₃N₄ on Si(001)", "series": ["XPS lines: the N vacancy in a stack of Si₃N₄ on Si(001), by its depth at interface 2, Si(001) under Si₃N₄"], "model": "The clean cell has 253 atoms and is 11.5 × 11.5 Å in the plane. It repeats 19 Å of Si and 10 Å of amorphous Si₃N₄, with no vacuum. In the plane the Si has r²SCAN's lattice constant (a = 5.444 Å). The film is one small network of about 2.9 g/cm³, which stands in for the glass. 12% of its atoms are H, which its band edges and permittivity leave out. The channel's atoms with one, two and three bonds to N number 1, 6 and 2 at interface 1, and 2, 5 and 3 at interface 2. The cell has one twofold N atom and one fourfold N atom. The cell is one of 48 networks that were annealed by switching bonds under a model of springs, with 18 H atoms on chosen sorts of site. The learned potential PET-MAD relaxed the lowest, and r²SCAN chose among eight for a low energy, a clean gap, a small field in the channel and a usual density. The cell was aged until 47 anneals and pushes with PET-MAD proposed nothing that r²SCAN put 0.01 eV lower. r²SCAN then relaxed its atoms and its period. A real interface has many local structures, and this is only one.", "method": "XPS binding energies by ΔSCF in VASP 6.6.1, with plane waves to 420 eV and PAW potentials, in the screened hybrid HSE06, the meta-GGA r²SCAN and the GGA PBEsol, each self-consistent. A binding energy is the total energy with one core electron taken from one atom, less the ground state's, with the atoms held. The valence electrons relax about the hole. The hole is spherical and has no spin, and the other core electrons are frozen, so there are no multiplets, spin–orbit splittings, satellites or widths. The structures were relaxed beforehand in our DFT code's HSE06. The runs have the one k-point (¼, ¼, ¼). The electron leaves the cell, and the hole's periodic images are removed by this study's own solution of Komsa and Pasquarello's model, with the layers' calculated optical permittivities. That leaves a lone hole at its nearest interface, with the thick layer on each side going on for ever, and with any layer of under 8.5 Å between them as it is. No layer has free carriers. The defect has the lowest form that a search found near its site, from starts that were built by rule or proposed by learned potentials. It's named as it was built, and its bonds show what it became. Only a few of the added and near atoms have a hole. Most near ones were picked for a bond to an added atom or for the largest change of their potential in our DFT code, so they aren't typical. Each charge has the spin that a search for lower electronic states found in our DFT code, and keeps it with the hole. Of the charges that stayed at the defect, those given are up to three that HSE06 has lowest as the Fermi level crosses the gap of Si, with the one at its top, and the neutral one of a bare O vacancy. None under −4 was tried, and those over +4 only for some impurities and added protons. The defect's own images are removed by that model too, with static permittivities, and its cell is lined up with the clean stack at the far atoms. The PAW files are H, N and Si_GW. VASP's warning from BRMIX comes once, as a charged cell's run starts from neutral atoms' densities, and is harmless there. Where mixing didn't settle, a run went on by direct minimisation, and any error from FEXCP is that first try's.", "known_errors": "Against measurements, this study's HSE06 values (r²SCAN's at metals) were off on average by 0.32 eV (28.4%) in 55 shifts of atoms at interfaces or defects (with the right sign in 50 of the 51 of 0.3 eV or more), 0.33 eV (12.1%) in 16 shifts between layers (with the right sign in 16 of the 16 of 0.3 eV or more) and 0.42 eV (42% of a typical shift of 1 eV) in 38 lines counted from another element's or from a metal's Fermi level. Our marks are 25% with nine right signs in ten for each of the first two groups, and 0.5 eV for the third. By those, the first misses. Without GeO₂'s values, whose miss led us to change Ge's PAW file, the first group was 0.29 eV (26.6%) off, and the first misses. 49 more measured values have no calculated one. A measured peak's assignment to a bonding is itself often inferred, and some were measured on another shell, as Ga's and Ge's 3d. Of the shifts in the first two groups, Si's 36 were 0.20 eV (10.8%) off. As a test of the frozen core, HSE06's shifts between gas molecules were set against all-electron ΔSCF in PySCF: Si 2p was, on average over 5 shifts, 0.26 eV (12%) too large; N 1s was, on average over 5 shifts, 0.07 eV (2%) off. In r²SCAN, a cell of twice the area moved six shifts in three clean stacks by up to 0.04 eV (4% of a shift of 1 eV), and a 4 × 4 mesh of k-points by up to 0.01. A shift between two layers includes this model's interface dipole. Its error can only be judged from the band offsets, which have the functional's own error too. In our DFT code's HSE06 its barrier for holes from Si into amorphous Si₃N₄, as a mean over its interfaces, is 0.43 eV (23%) under the median of 5 laboratories' measurements. Over this study's defects the size checks average 0.02, 0.03 and 0.07 eV at charges 0, ±1 and ±2 (about 9, 3 and 6% of the initial-state changes), though far-reaching forms have none. At ±3 and ±4, where few have one, the correction for the defect's images averages 0.4 eV (25%). No higher charge has one, so those are the least sure. ", "conventions": "A shift is positive where the binding energy is higher, and counts from a layer's mean line in the clean stack: Si 2p from that of the Si and N 1s from that of the amorphous Si₃N₄. A mean line is that of the layer's regular inner atoms, with their mean initial state and the mean screening of up to three of them. A shift's initial-state part is that of the core's Kohn–Sham level in the ground state, and its final-state part is the rest, which comes from how the hole is screened. Each binding energy is calculated as a difference from the same line in a gas, and put on an absolute scale by the measured Si 2p at 107.3 eV in SiH₄ (as given in Ozaki, arXiv:1607.05544, 2016) and N 1s at 405.56 eV in NH₃ (as given in Huang, J. Chem. Theory Comput., 20, 7990, 2024). A shift uses no measured value. The valence edge of Si is its bulk's, at the layer's middle in the clean stack, in each functional's own bands, and a crystal's includes spin–orbit coupling. Its distance from this cell's last filled level is our DFT code's, with r²SCAN's for PBEsol. A measurement from the Fermi level is higher by that level's height over the edge. An IAO charge is an atom's charge in our DFT code's intrinsic atomic orbitals, in HSE06, without the hole. Atoms keep their numbers in the clean stack. A depth counts from the plane that divides two layers, which an interface's own atoms can lie on either side of. Both interfaces are Si(001) under Si₃N₄. Added atoms follow the last. A change is an atom's binding energy with the defect, less its own in the clean stack. Places in Å count from the defect's centre, with z across the layers. A size check is what a cell of twice the area, relaxed again, would add to a line's initial-state part, going by the potential at that atom in our DFT code's HSE06. The values don't include it.", "mean_lines_of_the_clean_stack": [{"line": "Si 2p", "layer": "Si", "inner_atoms": 81, "of_which_a_hole_counts_in_the_mean": 1, "shift_eV": "the zero", "Si 2p binding energy from the valence edge of Si, eV": {"HSE06": 99.15, "r²SCAN": 99.3, "PBEsol": 99.61}, "standard_deviation_of_their_initial_state_shifts_in_PBEsol_eV": 0.13, "slope_of_the_layer's_initial_state_shifts_along_z_in_PBEsol_eV_per_nm": 0.06, "part of the line that is screening by the other layers, in the continuum model, eV": 0.02}, {"line": "Si 2p", "layer": "amorphous Si₃N₄", "inner_atoms": 23, "of_which_a_hole_counts_in_the_mean": 3, "shift_eV": {"HSE06": 2.58, "r²SCAN": 2.67, "PBEsol": 2.37}, "Si 2p binding energy from the valence edge of Si, eV": {"HSE06": 101.73, "r²SCAN": 101.97, "PBEsol": 101.98}, "standard_deviation_of_their_initial_state_shifts_in_PBEsol_eV": 0.36, "slope_of_the_layer's_initial_state_shifts_along_z_in_PBEsol_eV_per_nm": -0.1, "part of the line that is screening by the other layers, in the continuum model, eV": -0.12}, {"line": "N 1s", "layer": "amorphous Si₃N₄", "inner_atoms": 18, "of_which_a_hole_counts_in_the_mean": 3, "shift_eV": "the zero", "N 1s binding energy from the valence edge of Si, eV": {"HSE06": 397.28, "r²SCAN": 397.53, "PBEsol": 397.8}, "standard_deviation_of_their_initial_state_shifts_in_PBEsol_eV": 0.38, "slope_of_the_layer's_initial_state_shifts_along_z_in_PBEsol_eV_per_nm": -0.1, "part of the line that is screening by the other layers, in the continuum model, eV": -0.11}], "the_same_atoms_in_the_clean_stack": [{"atom": "Si176", "place": "3.1 Å into the amorphous Si₃N₄ from interface 2", "bonds_angstrom": {"N236": 1.687, "N198": 1.707, "N232": 1.712, "N241": 1.803}, "iao_charge": 1.49, "Si 2p shift, eV": {"HSE06": 2.44, "r²SCAN": 2.53, "PBEsol": 2.24}, "parts_of_PBEsol's_shift_eV": {"initial_state": 0.95, "final_state": 1.29}}, {"atom": "N215", "place": "4.4 Å into the amorphous Si₃N₄ from interface 2", "bonds_angstrom": {"Si179": 1.747, "Si193": 1.75, "Si178": 1.793}, "bond_angles_degrees": [85, 119, 120], "iao_charge": -1.08, "N 1s shift, eV": {"HSE06": 0.11, "r²SCAN": 0.09, "PBEsol": 0.1}, "parts_of_PBEsol's_shift_eV": {"initial_state": 0.18, "final_state": -0.08}}, {"atom": "N249", "place": "1.7 Å into the amorphous Si₃N₄ from interface 2", "bonds_angstrom": {"Si173": 1.727, "Si180": 1.747, "Si169": 1.748}, "bond_angles_degrees": [108, 111, 123], "iao_charge": -1.11, "N 1s shift, eV": {"HSE06": -0.2, "r²SCAN": -0.2, "PBEsol": -0.2}, "parts_of_PBEsol's_shift_eV": {"initial_state": -0.16, "final_state": -0.04}}], "with_the_defect": [{"charge": "+1", "net_spin_moment_mu_B": 0, "Fermi levels at which our DFT code's HSE06 has it lowest of the charges that stayed at the defect, in eV over the valence edge of Si where that layer comes nearest, in a gap of 1.13 eV": [0.0, 1.13], "place": "1.6 Å into the amorphous Si₃N₄ from interface 2", "new_bonds_angstrom": {"N139–Si178": 1.88, "Si169–Si189": 2.52, "Si176–N215": 1.78}, "broken_bonds_angstrom": {"Si178–N215": 3.37}, "atoms_with_a_hole": [{"atom": "Si176", "which": "2.7 Å from the defect's centre", "place": "3.8 Å into the amorphous Si₃N₄ from interface 2", "bonds_angstrom": {"N236": 1.718, "N198": 1.723, "N232": 1.776, "N215": 1.78}, "iao_charge": 1.48, "Si 2p shift, eV": {"HSE06": 2.99, "r²SCAN": 3.06, "PBEsol": 2.72}, "parts_of_PBEsol's_shift_eV": {"initial_state": 1.5, "final_state": 1.22}, "change_eV": {"HSE06": 0.55, "r²SCAN": 0.53, "PBEsol": 0.49}, "parts_of_PBEsol's_change_eV": {"initial_state": 0.55, "final_state": -0.06}, "size_check_eV": -0.05}, {"atom": "N215", "which": "4.3 Å from the defect's centre", "place": "4.5 Å into the amorphous Si₃N₄ from interface 2", "bonds_angstrom": {"Si193": 1.741, "Si179": 1.777, "Si176": 1.78}, "bond_angles_degrees": [87, 116, 146], "iao_charge": -1.07, "N 1s shift, eV": {"HSE06": 0.37, "r²SCAN": 0.34, "PBEsol": 0.32}, "parts_of_PBEsol's_shift_eV": {"initial_state": 0.49, "final_state": -0.17}, "change_eV": {"HSE06": 0.26, "r²SCAN": 0.25, "PBEsol": 0.22}, "parts_of_PBEsol's_change_eV": {"initial_state": 0.31, "final_state": -0.09}, "size_check_eV": -0.03}, {"atom": "N249", "which": "2.4 Å from the defect's centre", "place": "1.7 Å into the amorphous Si₃N₄ from interface 2", "bonds_angstrom": {"Si180": 1.748, "Si169": 1.765, "Si173": 1.785}, "bond_angles_degrees": [105, 110, 126], "iao_charge": -1.08, "N 1s shift, eV": {"HSE06": 0.26, "r²SCAN": 0.24, "PBEsol": 0.2}, "parts_of_PBEsol's_shift_eV": {"initial_state": 0.42, "final_state": -0.22}, "change_eV": {"HSE06": 0.46, "r²SCAN": 0.45, "PBEsol": 0.4}, "parts_of_PBEsol's_change_eV": {"initial_state": 0.58, "final_state": -0.18}, "size_check_eV": -0.04}], "near_atoms_angstrom": {"Si189": [1.31, 0.39, -0.01], "Si169": [-0.5, -1.33, 0.4], "N236": [1.77, -0.2, -1.54], "N249": [-2.16, -1.06, -0.13], "N198": [0.17, -2.37, -0.87], "Si176": [0.79, -1.45, -2.19], "N135": [2.5, -0.03, 1.15], "N199": [1.68, 2.22, -0.21], "H148": [-0.71, 1.42, -2.36], "N244": [-0.45, -2.11, 1.94], "N232": [-0.72, -0.72, -2.77], "N147": [-0.89, 2.27, -1.82], "Si180": [-2.13, -1.28, -1.86], "H120": [-2.14, 1.8, 1.5], "Si162": [0.37, 3.22, -1.24], "H136": [3.02, 0.74, 1.57], "Si3": [0.59, 1.7, 3.19], "N215": [2.22, -2.22, -2.92]}, "PBEsol's initial-state changes of the near atoms' lines, with no hole, eV": {"Si189 2p": 0.28, "Si169 2p": 0.45, "N236 1s": -0.08, "N249 1s": 0.58, "N198 1s": 0.5, "Si176 2p": 0.55, "N135 1s": 0.13, "N199 1s": 0.28, "N244 1s": 0.19, "N232 1s": 0.24, "N147 1s": 0.48, "Si180 2p": 0.26, "Si162 2p": 0.24, "Si3 2p": 0.1}}], "agreement_of_the_functionals_on_the_changes": {"margin": 0.1, "all methods": {"on_each_atom's_sign": {"agree": 3, "disagree": 0}, "on_each_pair's_order": {"agree": 2, "disagree": 0, "too_close_to_tell": 1}}, "r²SCAN against HSE06": {"on_each_atom's_sign": {"agree": 3, "disagree": 0}, "on_each_pair's_order": {"agree": 2, "disagree": 0, "too_close_to_tell": 1}, "mean_difference": -0.0133, "mean_absolute_difference_as_percent_of_the_mean_size": 3.1, "mean_absolute_difference_in_changes_between_atoms_as_percent_of_their_mean_size": 3.4}, "PBEsol against HSE06": {"on_each_atom's_sign": {"agree": 3, "disagree": 0}, "on_each_pair's_order": {"agree": 2, "disagree": 0, "too_close_to_tell": 1}, "mean_difference": -0.0533, "mean_absolute_difference_as_percent_of_the_mean_size": 12.6, "mean_absolute_difference_in_changes_between_atoms_as_percent_of_their_mean_size": 6.9}}, "median minutes for one hole on 32 CPUs, with each functional starting from the last one's orbitals": {"PBEsol": 2.8, "r²SCAN": 3.9, "HSE06": 14.5}, "run_times": ["single points of the ground state in VASP, in PBEsol, then r²SCAN, then HSE06, 2 runs (252 to 253 atoms): 1,359 to 1,632 s each on 32 vCPUs (AMD EPYC).", "single points with a core hole in VASP, in PBEsol, then r²SCAN, then HSE06, 12 runs (252 to 253 atoms): 957 to 2,368 s each on 32 vCPUs (AMD EPYC, Intel Xeon)."]}